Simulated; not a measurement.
{"formula": "Sr3Fe3N5", "space_group": "P-1", "property": "orbital make-up of the electronic states", "method": {"name": "r²SCAN, with Löwdin's projections of the states", "program": "our DFT code", "known_error": "In our tests on 61 crystals, our DFT code and VASP agreed within 0.05 eV on a centre and 1 point on a share nine times in ten, but another choice of orbitals often changes a share by 10 to 60% of itself, and typically moves a centre by 0.1 eV, or by 0.3 for an early metal's d and 0.7 for a metal's p."}, "notes": ["Our DFT code projects the states on free atoms' orbitals, made orthogonal by Löwdin's method, and our own script averages over energy, so counts and shares are approximate.", "A shell's centre is the mean energy of the middle 80% of its filled states, over all its element's atoms, and its marks are the means around their 10% and 90% points. Its count includes its share of the bonds, so a formally empty shell has one too.", "What a shell has below the lowest energy that is counted, as in the 2s bands of N, O and F, is left out, so its count can be short.", "Energies are from the valence-band top, and states are counted down to −12 eV. A shell may have gaps between its marks, so its centre is a mean and needn't be a level. Weight in a distant band can pull a mark far out, and the centre too.", "The shares of the highest filled and the lowest empty state are means over any states that are degenerate with them. Those within 0.3 eV can differ, since a flatter band nearby can outweigh that state.", "The rest of the states lies in shells that aren't named, such as most elements' outer s, or in no orbital, as between the atoms. Most metals' empty p shells aren't projected on, so their neighbours' counts and shares take in part of that weight.", "The empty d shell of Sr is projected on for the shares, and not for the counts.", "The d shell of Sr is wide enough to take in part of the neighbours' states, so its weight in the filled states can be too high.", "The remaining notes are on the crystal's structure and ground state.", "r²SCAN can choose the wrong magnetic order, or give one to a crystal that really has none."], "caution": "The crystal's structure or ground state is in some doubt; see the notes after the results.", "structure": {"cell": {"a": 5.724, "b": 7.235, "c": 8.735, "alpha": 108.83, "beta": 104.74, "gamma": 94.99}, "sites": [["Sr", "2i", 0.1593, 0.179, 0.2074], ["Sr", "2i", 0.1667, 0.3665, 0.8774], ["Sr", "2i", 0.3041, 0.9153, 0.6092], ["Fe", "2i", 0.1887, 0.4586, 0.575], ["Fe", "2i", 0.4077, 0.6237, 0.2972], ["Fe", "2i", 0.411, 0.8269, 0.9779], ["N", "2i", 0.1273, 0.5598, 0.3819], ["N", "2i", 0.2584, 0.0301, 0.9119], ["N", "2i", 0.3042, 0.2124, 0.521], ["N", "2i", 0.2997, 0.7251, 0.1246], ["N", "2i", 0.4342, 0.6136, 0.7778]], "relaxed_in": "r²SCAN", "starting_structure": "a calculated one from the Materials Project"}, "values": {"filled_shells": {"Fe 3d": {"electrons_per_atom": 6.2, "centre_eV": -3.7, "lower_mark_eV": -5.5, "upper_mark_eV": -1.0}, "N 2p": {"electrons_per_atom": 4.5, "centre_eV": -3.29, "lower_mark_eV": -5.4, "upper_mark_eV": -0.9}}, "shares_within_0.3_eV_of_the_valence_band_top_percent": {"N 2p": 54, "Fe 3d": 34, "Sr 4d": 8, "the rest": 4}, "shares_within_0.3_eV_of_the_conduction_band_bottom_percent": {"Fe 3d": 70, "Sr 4d": 14, "N 2p": 13, "the rest": 4}, "shares_of_the_highest_filled_state_percent": {"N 2p": 57, "Fe 3d": 29, "Sr 4d": 11, "the rest": 3}, "shares_of_the_lowest_empty_state_percent": {"Fe 3d": 69, "Sr 4d": 17, "N 2p": 10, "the rest": 4}}, "ground_state": {"method": "r²SCAN", "program": "our DFT code", "energy_above_hull_meV_per_atom": 0, "magnetic_order": "antiferromagnetic"}, "notes_on_the_results": {"notes": ["The remaining notes are on the crystal's structure and ground state.", "Without a U, the gap in r²SCAN of a compound with moments on an open d shell can be several times too narrow."]}, "run_times": {"this_property": ["Our DFT code, r²SCAN single point with density of states, 2 runs (22 atoms, 120 k-points, 630-point k-mesh for the density of states, spin-polarised): 7.2 to 7.3 min each on 16 vCPUs (AMD EPYC).", "Of these, the runs added for the analysis of the shells (methods run: r²SCAN) used 2.0 vCPU-hours.", "Of these, the runs added for the analysis of the band edges (methods run: r²SCAN) used 1.9 vCPU-hours.", "A calculation may also rest on runs that weren't added for it."]}}